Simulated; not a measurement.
{"material": "amorphous HfO₂", "defect": "Zn in place of Hf", "method": "These results are calculated by density functional theory, in the hybrid HSE06 unless a key names another functional. The film is modelled by 6 periodic cells, with no surface, which were chosen from 12 for a low energy and a wide gap. First the learned potential PET-MAD-S 1.6 quenched them from the melt at about 70 K/ps, with springs to keep hot anions from pairing. r²SCAN then aged each by keeping whichever of over 100 local disturbances lowered it, and r²SCAN+rVV10 relaxed it to zero stress. Plain r²SCAN then relaxed its atoms once more. Each site is a random Hf atom of a cell. The film only relaxes about the defect, and isn't melted or annealed with it, so an impurity that was there during growth may be bonded otherwise. Our plane-wave PAW DFT code relaxed each charge at fixed volume and spin, first in r²SCAN (500 eV) from distorted starts and from the neighbouring charges' structures, and then in HSE06 (450 eV) from the best of those, at Γ. Spin–orbit coupling and zero-point motion are left out. Charged cells have Kumagai and Oba's correction, and vertical levels that of Gake et al., both in our own code, with the film's dielectric constants from perturbation theory in r²SCAN, at Γ in one to three of its cells.", "known_error": "In our tests, mostly on vacancies, H and main-group guests in oxides and nitrides, a site's thermodynamic level in HSE06 moved by 0.05 eV in VASP at the same structures (root mean square), by 0.2 in a cell four times as large, and by 0.2 with 60% more starts, which moved a mean of six sites by 0.1. Most hardly moved, and a few by 1 eV or more. Those starts moved HSE06's vertical levels by 0.4 eV, and formation energies in both HSE06 and r²SCAN by 0.2, apart from two sites in Si₃N₄. Where we compared them, HSE06's gaps of such cells lay from about 1.5 eV under measured ones (SiO₂ and AlN) to about 1 over (Nb₂O₅), so whether a level near an edge is in a real film's gap isn't settled.", "check_against_measurements": "In HSE06, eleven vertical levels in amorphous oxides were 0.9 eV from measured absorption, photoemission and detrapping energies (root mean square), which misses our bar of 0.6, though an absorption also has the attraction that these leave out. The error in a change was 1.2 eV, against 2.1 for predicting none. HSE06's thermodynamic levels in two silicate glasses failed against redox potentials in melts: under 80% of pairs were in order, and changes were worse than predicting none. A melt compensates each charge and these cells don't, and the errors follow the defect's charge, by about 1 eV for each unit.", "definitions": "A level is the Fermi level at which two relaxed charges are equal in energy, whatever barrier lies between them. A vertical level keeps the atoms of its first charge, and has no attraction between electron and hole. Each method's edges are its own highest filled and lowest empty levels of the same cell with nothing added. They can be tail states, and they and the film's own traps can lie on the miscoordinated atoms that a fast quench leaves. U is the level at which a charge gains an electron less that at which it loses one. It is given only at sites where every carrier is on or beside the defect, and the spin on the Zn changes in both steps with no bond between anions made or broken, so its mean needn't be the difference of the mean levels. A carrier counts as spread if under about half of it lies in a sphere of 15 atoms' volume. So small a cell can't hold a shallow, hydrogen-like state. A state with no unpaired electron is spin-restricted. Each method has its own state of each charge, which is the lowest that it found, except that one with a spread carrier has to be 0.7 eV lower to count, and one with a carrier trapped elsewhere 0.5 eV. Charges that weren't tried can be lower, as the film itself can trap further carriers. A bond is any contact within 0.45 Å of the covalent radii's sum that no third atom bridges at over 80°. Formation energies have the Fermi level at the method's own valence edge, and exchange atoms with hcp Zn and hcp Hf. They leave out what the glass itself gained, where undoing the defect shows a gain. If the Zn held all the change, its formal valence would be the charge plus 4. An atom's spin or share is that in its Voronoi cell.", "charges_tried": ["0", "−1", "−2"], "site": "5 of 6", "place_angstrom": [6.43, 3.91, 5.71], "bonds_of_the_Hf_that_was_there_in_r2scan": "O at 2.01, O at 2.04, O at 2.04, O at 2.16, O at 2.17, O at 2.19, O at 2.44 Å", "the_host_cells_atoms_by_number_of_bonds_in_r2scan": {"Hf": {"5": 1, "6": 17, "7": 16, "8": 1, "9": 1}, "O": {"2": 2, "3": 48, "4": 22}}, "structure_before_relaxing_made_from_the_r2scan_host": {"lattice_angstrom": [[11.121, 0.202, -0.323], [0.203, 11.042, -0.149], [-0.323, -0.149, 10.817]], "positions_angstrom": {"Hf1": [4.98, 5.27, 3.17], "Hf2": [10.66, 5.91, 9.07], "Hf3": [10.78, 9.32, 4.62], "Hf4": [8.72, 0.39, 9.89], "Hf5": [2.32, 7.56, 9.04], "Hf6": [1.1, 0.61, 3.82], "Hf7": [5.89, 2.84, 9.09], "Hf8": [9.4, 3.11, 7.99], "Hf9": [2.0, 3.44, 8.98], "Hf10": [10.93, 4.09, 4.29], "Hf11": [3.6, 10.79, 1.56], "Hf12": [7.27, 9.58, 3.83], "Hf13": [7.41, 6.51, 8.43], "Hf14": [3.95, 2.83, 0.96], "Hf15": [3.06, 3.45, 5.33], "Hf16": [5.07, 8.08, 0.46], "Hf17": [4.77, 7.04, 6.09], "Hf18": [9.9, 5.91, 1.85], "Hf19": [1.32, 6.04, 6.31], "Hf20": [1.15, 1.34, 0.29], "Hf21": [9.69, 2.65, 1.61], "Hf22": [2.74, 8.35, 3.7], "Hf23": [10.43, 8.99, 8.41], "Hf24": [6.66, 0.23, 1.15], "Hf25": [2.11, 5.66, 0.87], "Hf26": [8.87, 1.4, 5.24], "Hf27": [3.83, 10.67, 5.91], "Hf28": [0.79, 0.04, 7.75], "Hf29": [7.2, 9.42, 6.94], "Hf30": [5.41, 1.33, 4.02], "Hf31": [8.52, 8.48, 0.38], "Hf32": [6.93, 5.32, 0.62], "Hf33": [4.43, 10.72, 9.2], "Hf34": [0.59, 8.79, 1.26], "Hf35": [8.18, 6.65, 5.09], "O36": [8.67, 4.35, 1.07], "O37": [10.14, 7.97, 1.64], "O38": [5.57, 1.1, 10.1], "O39": [9.6, 5.77, 3.84], "O40": [1.12, 7.64, 5.08], "O41": [0.56, 7.69, 10.29], "O42": [5.56, 6.47, 1.66], "O43": [5.19, 10.17, 0.38], "O44": [9.01, 8.42, 4.2], "O45": [1.25, 2.38, 4.8], "O46": [3.94, 3.25, 9.78], "O47": [5.96, 7.8, 7.59], "O48": [0.91, 9.47, 3.23], "O49": [6.46, 4.76, 9.46], "O50": [1.7, 5.43, 9.55], "O51": [2.92, 0.15, 7.9], "O52": [0.31, 6.98, 7.92], "O53": [10.58, -0.02, 9.11], "O54": [3.12, 10.57, 3.61], "O55": [3.07, 6.75, 7.3], "O56": [9.07, 7.45, 9.44], "O57": [3.5, 6.95, 0.02], "O58": [9.49, 2.67, 3.74], "O59": [3.82, 1.52, 5.39], "O60": [0.0, 3.83, 8.78], "O61": [4.81, 3.33, 3.99], "O62": [5.56, 10.47, 4.6], "O63": [1.73, 7.18, 2.15], "O64": [0.06, 5.55, 0.54], "O65": [4.97, 1.23, 2.02], "O66": [7.13, 9.21, 1.81], "O67": [4.55, 5.03, 5.66], "O68": [10.21, 1.58, 6.78], "O69": [8.44, 3.38, 6.28], "O70": [6.57, 8.01, 5.03], "O71": [6.51, 7.24, 10.26], "O72": [10.36, 2.31, -0.39], "O73": [5.53, 10.49, 7.42], "O74": [10.8, 5.14, 6.0], "O75": [7.87, 2.03, 8.84], "O76": [2.0, 3.34, 0.27], "O77": [7.16, 0.42, 3.14], "O78": [8.53, 7.67, 6.91], "O79": [7.39, 10.06, 10.35], "O80": [1.75, 4.89, 4.66], "O81": [3.7, 8.69, 5.56], "O82": [8.36, -1.0, 8.35], "O83": [6.99, 5.67, 6.59], "O84": [2.42, 1.56, 2.18], "O85": [3.38, 4.58, 2.01], "O86": [4.05, 6.82, 4.01], "O87": [1.18, 1.61, 9.02], "O88": [6.84, 5.29, 4.09], "O89": [5.77, 3.83, 1.31], "O90": [3.92, 8.78, 2.04], "O91": [2.39, 3.99, 7.09], "O92": [8.87, 5.04, 8.53], "O93": [8.27, 1.39, 0.86], "O94": [10.12, 9.84, -0.04], "O95": [8.08, 10.58, 5.48], "O96": [11.11, 1.24, 1.8], "O97": [1.44, 9.28, 8.47], "O98": [1.82, 10.35, 0.72], "O99": [5.49, 3.0, 7.24], "O100": [10.67, 9.74, 6.53], "O101": [1.69, 10.79, 5.66], "O102": [6.91, 2.06, 5.01], "O103": [10.45, 11.26, 4.11], "O104": [3.31, 0.96, -0.1], "O105": [8.13, 6.72, 1.45], "O106": [3.96, 8.71, 9.39], "O107": [11.02, 4.19, 2.27], "Zn108": [6.43, 3.91, 5.71]}}, "gap_in_hse06_ev": 5.72, "gap_in_r2scan_ev": 4.56, "levels": [{"charges": "0/−1", "above_valence_edge_in_hse06_ev": 2.23, "below_conduction_edge_in_hse06_ev": 3.49, "above_valence_edge_in_r2scan_ev": 1.23, "notes_on_hse06": ["Here a carrier lies mainly on the film's atoms beyond the defect's first neighbours at charge 0, in a trap that the film has anyway or that the defect made."]}, {"charges": "−1/−2", "above_valence_edge_in_hse06_ev": 1.16, "below_conduction_edge_in_hse06_ev": 4.56, "above_valence_edge_in_r2scan_ev": 0.44, "notes_on_hse06": ["Here the spin changes on the atoms beside the Zn, and hardly on the Zn itself."]}, {"charges": "0/−2", "above_valence_edge_in_hse06_ev": 1.69, "below_conduction_edge_in_hse06_ev": 4.02, "above_valence_edge_in_r2scan_ev": 0.84, "notes_on_hse06": ["Here a carrier lies mainly on the film's atoms beyond the defect's first neighbours at charge 0, in a trap that the film has anyway or that the defect made."]}], "vertical_levels": [{"from_charge": "−1", "to_charge": "−2", "above_valence_edge_in_hse06_ev": 2.68, "below_conduction_edge_in_hse06_ev": 3.04}], "gained_by_the_glass_itself_in_r2scan_ev": 0.01, "states_in_hse06": [{"charge": "0", "unpaired_electrons": 0, "carriers": "some trapped elsewhere in the film", "lowest_of_the_charges_tried_at_fermi_levels": "below 1.69 eV", "formation_energy_in_r2scan_ev": 8.58, "bonds_of_the_added_Zn": "O at 1.91, O at 1.91, O at 1.98, O at 2.04 Å", "new_bonds_between_anions": ["O68–O69 at 1.47 Å"], "trapped_pairs": [{"what": "two holes, in a new bond", "mainly_on": [{"atom": "O68", "from_the_added_atom_angstrom": 4.5, "bonds": "O at 1.47, Hf at 2.20, Hf at 2.21, Hf at 2.52 Å"}, {"atom": "O69", "from_the_added_atom_angstrom": 3.6, "bonds": "O at 1.47, Hf at 2.24, Hf at 2.29, Hf at 2.40 Å"}]}], "other_minima": [{"uncorrected_energy_over_this_in_hse06_ev": 0.69, "unpaired_electrons": 0, "carriers": "on or beside the defect"}, {"uncorrected_energy_over_this_in_hse06_ev": 0.86, "unpaired_electrons": 2}, {"uncorrected_energy_over_this_in_hse06_ev": 1.44, "unpaired_electrons": 2, "carriers": "on or beside the defect"}, {"uncorrected_energy_over_this_in_hse06_ev": 1.47, "unpaired_electrons": 2}], "unpaired_electrons_tried_in_either_method": [0, 2], "starts": {"HSE06": 6, "r²SCAN": 23}, "largest_force_ev_per_angstrom": 0.021, "relaxed_positions_of_atoms_that_moved_over_0.15_angstrom": {"Hf4": [8.55, 0.31, 9.8], "Hf8": [9.86, 2.89, 8.45], "Hf9": [2.17, 3.42, 9.03], "Hf10": [10.74, 4.08, 4.37], "Hf13": [7.5, 6.28, 8.39], "Hf14": [3.94, 2.94, 1.22], "Hf17": [4.63, 6.99, 6.03], "Hf19": [1.06, 6.23, 6.27], "Hf26": [8.61, 1.33, 4.97], "Hf29": [7.09, 9.2, 6.94], "Hf30": [5.46, 1.52, 4.1], "Hf35": [8.29, 6.47, 5.13], "O38": [5.7, 0.98, 10.08], "O39": [9.45, 5.61, 3.67], "O41": [0.63, 7.57, 10.36], "O46": [4.04, 3.25, 10.01], "O47": [5.93, 7.44, 7.56], "O53": [10.35, 0.13, 8.89], "O55": [2.91, 6.73, 7.21], "O58": [9.31, 2.67, 3.6], "O60": [0.22, 4.01, 8.44], "O61": [4.41, 3.25, 3.63], "O62": [5.51, 10.58, 4.51], "O66": [7.23, 9.3, 1.89], "O68": [9.97, 1.55, 6.7], "O69": [9.67, 2.89, 6.17], "O70": [6.52, 8.09, 5.16], "O72": [10.46, 2.48, -0.4], "O73": [5.43, 10.31, 7.39], "O74": [10.36, 5.58, 5.82], "O77": [7.3, 0.54, 3.32], "O80": [1.52, 4.85, 4.89], "O82": [8.23, -1.14, 8.36], "O83": [7.41, 5.31, 6.62], "O85": [3.36, 4.76, 1.96], "O87": [0.96, 1.7, 8.99], "O88": [6.8, 5.62, 4.06], "O89": [5.82, 3.91, 1.52], "O91": [2.65, 3.6, 7.16], "O92": [9.04, 4.78, 8.75], "O94": [10.18, 9.76, -0.27], "O97": [1.34, 9.32, 8.62], "O99": [5.41, 2.75, 7.46], "O102": [6.89, 2.4, 5.13], "Zn108": [6.18, 3.93, 6.16]}}, {"charge": "−1", "unpaired_electrons": 1, "carriers": "on or beside the defect", "formation_energy_in_r2scan_ev": 9.81, "correction_included_in_hse06_ev": 0.34, "bonds_of_the_added_Zn": "O at 1.90, O at 1.92, O at 1.96, O at 2.07 Å", "atoms_with_most_spin": [{"atom": "O88", "spin": 0.83, "from_the_added_atom_angstrom": 2.7, "bonds": "Hf at 2.12, Hf at 2.22 Å"}], "other_minima": [{"uncorrected_energy_over_this_in_hse06_ev": -0.36, "unpaired_electrons": 1, "carriers": "some trapped elsewhere in the film"}, {"uncorrected_energy_over_this_in_hse06_ev": 0.14, "unpaired_electrons": 1}], "unpaired_electrons_tried_in_either_method": [1], "starts": {"HSE06": 4, "r²SCAN": 13}, "largest_force_ev_per_angstrom": 0.024, "relaxed_positions_of_atoms_that_moved_over_0.15_angstrom": {"Hf7": [6.01, 2.78, 9.16], "Hf8": [9.84, 2.91, 8.05], "Hf9": [2.15, 3.42, 9.02], "Hf10": [10.61, 4.13, 4.45], "Hf13": [7.47, 6.35, 8.41], "Hf14": [3.87, 2.89, 1.17], "Hf15": [2.93, 3.38, 5.28], "Hf19": [1.11, 6.31, 6.27], "Hf25": [2.09, 5.8, 0.83], "Hf30": [5.5, 1.51, 4.08], "Hf35": [8.38, 6.6, 5.22], "O39": [9.25, 5.54, 3.67], "O40": [1.13, 7.78, 5.02], "O41": [0.63, 7.59, 10.38], "O46": [4.03, 3.24, 10.0], "O47": [5.94, 7.57, 7.59], "O58": [9.38, 2.59, 3.58], "O60": [0.23, 4.05, 8.31], "O61": [4.35, 3.24, 3.63], "O67": [4.65, 4.99, 5.44], "O68": [10.11, 1.24, 6.88], "O69": [9.43, 3.35, 6.01], "O70": [6.59, 8.11, 5.16], "O74": [10.33, 5.91, 5.73], "O75": [7.99, 2.02, 8.73], "O80": [1.47, 4.83, 5.01], "O83": [7.23, 5.5, 6.55], "O85": [3.28, 4.74, 1.95], "O87": [0.96, 1.72, 8.92], "O88": [6.8, 5.53, 4.08], "O89": [5.76, 3.93, 1.53], "O91": [2.76, 3.59, 7.17], "O92": [9.0, 4.85, 8.57], "O94": [10.14, 9.73, -0.14], "O99": [5.46, 2.79, 7.42], "O102": [6.94, 2.36, 5.1], "Zn108": [6.27, 3.9, 6.11]}}, {"charge": "−2", "unpaired_electrons": 0, "lowest_of_the_charges_tried_at_fermi_levels": "above 1.69 eV", "formation_energy_in_r2scan_ev": 10.25, "correction_included_in_hse06_ev": 0.79, "bonds_of_the_added_Zn": "O at 1.92, O at 1.93, O at 1.95, O at 2.07 Å", "unpaired_electrons_tried_in_either_method": [0], "starts": {"HSE06": 2, "r²SCAN": 9}, "largest_force_ev_per_angstrom": 0.026, "relaxed_positions_of_atoms_that_moved_over_0.15_angstrom": {"Hf8": [9.51, 3.06, 7.88], "Hf10": [10.69, 4.09, 4.43], "Hf14": [3.86, 2.9, 1.19], "Hf30": [5.47, 1.52, 4.07], "O46": [3.96, 3.27, 9.96], "O58": [9.42, 2.58, 3.56], "O61": [4.34, 3.22, 3.56], "O62": [5.53, 10.61, 4.5], "O66": [7.29, 9.35, 1.87], "O67": [4.47, 4.91, 5.44], "O68": [10.13, 1.36, 6.84], "O69": [9.17, 3.39, 5.92], "O70": [6.56, 8.15, 5.1], "O74": [10.76, 5.37, 6.02], "O77": [7.24, 0.58, 3.24], "O83": [6.81, 5.68, 6.54], "O85": [3.31, 4.76, 1.89], "O88": [6.75, 5.62, 3.95], "O89": [5.77, 3.9, 1.45], "O92": [8.87, 5.0, 8.36], "O99": [5.3, 2.9, 7.46], "O102": [6.88, 2.37, 5.13], "Zn108": [6.17, 3.91, 6.08]}}]}